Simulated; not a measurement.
{"formula": "K5BrCl4", "space_group": "C2/m", "property": "spin–orbit splittings at the band edges", "method": {"name": "r²SCAN with spin–orbit coupling", "program": "dft", "known_error": "In our tests on 11 semiconductors with no atom heavier than tellurium, r²SCAN's split-off energies were typically 5% under the measured ones (in Carrier and Wei, arXiv:cond-mat/0403409), while its gaps are usually too narrow, and its spin splittings have had only one test against measurement (Sakano et al., arXiv:1205.3005)."}, "notes": ["The bands, and so the gap, were made self-consistent with spin–orbit coupling, with no atom moved.", "The crystal has an inversion, which with time reversal keeps every level twofold, so no band's spins are split.", "The remaining notes are on the crystal's structure and ground state.", "The gap of a halide in r²SCAN+rVV10 is typically 25 to 35% too narrow, by our tests."], "structure": {"cell": {"a": 14.764, "b": 4.451, "c": 10.909, "beta": 119.49}, "sites": [["K", "2a", 0, 0, 0], ["K", "4i", 0.2023, 0, 0.8069], ["K", "4i", 0.3949, 0, 0.6044], ["Br", "2c", 0, 0, 0.5], ["Cl", "4i", 0.2016, 0, 0.2969], ["Cl", "4i", 0.4018, 0, 0.1001]], "relaxed_in": "r²SCAN+rVV10", "starting_structure": "a calculated one from the Alexandria database"}, "values": {"r²SCAN_gap_without_the_coupling_eV": 5.47, "r²SCAN_gap_with_the_coupling_eV": 5.39, "valence_top_at": "Γ", "conduction_bottom_at": "Γ", "valence_spin_splitting_meV": 0, "valence_spin_splitting_coefficient_α_eV_Å": 0, "conduction_spin_splitting_meV": 0, "conduction_spin_splitting_coefficient_α_eV_Å": 0}, "ground_state": {"method": "r²SCAN+rVV10", "program": "dft", "energy_above_hull_meV_per_atom": 3, "magnetic_order": "none"}, "notes_on_the_results": {"notes": ["Without the coupling, the valence edge at Γ has three levels within 198 meV. With it, the second pair of levels there lies 162 meV lower than the first, and the third 442 meV lower. The closest fit to one threefold level has a split-off energy of 331 meV. That doesn't count as a value, since without the coupling another level lies 381 meV lower, and the coupling here may be strong enough to mingle the two.", "Without the coupling, the conduction edge isn't a threefold level that lies clear of the other bands, so it gets no split-off energy."]}, "run_times": {"this_property": ["r²SCAN single point, 2 runs (10 atoms): 16 s (30 k-points) and 17 s (120 k-points) on 4 vCPUs (Intel Xeon).", "r²SCAN single point with band energies (10 atoms, 30 k-points, bands at 89 k-points): 16 s on 16 vCPUs (Intel Xeon).", "r²SCAN single point with band energies (10 atoms, 30 k-points, bands at 5 k-points): 10 s on 4 vCPUs (Intel Xeon).", "r²SCAN+SOC single point with band energies (10 atoms, 30 k-points, with a search for the band edges over many further k-points): 10 s on 16 vCPUs (AMD EPYC).", "Together these used 9.8 vCPU-minutes."]}}